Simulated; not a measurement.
{"formula": "Y2GeSi", "space_group": "P2_1/m", "property": "plasma frequency and Fermi velocity", "method": {"name": "r²SCAN", "program": "The DFT code and BoltzTraP2 26.3.1", "known_error": "In our tests on 28 metals, its plasma frequencies missed the measured ones by 13% in the median and were mostly too high, most of all in the magnets Fe and FeSn, at 1.7 and 2.6 times the measured."}, "notes": ["BoltzTraP2 interpolated the bands from 326 irreducible k-points. The sums over the Fermi surface are at 300 K, without spin–orbit coupling. The plasma frequency is Drude's, unscreened. All electrons are taken to have one mean free path λ, which isn't calculated. Correlations that make electrons heavier are left out."], "structure": {"cell": {"a": 5.733, "b": 3.896, "c": 8.348, "beta": 107.61}, "sites": [["Y", "2e", 0.2065, 0.25, 0.4287], ["Y", "2e", 0.7124, 0.25, 0.9317], ["Ge", "2e", 0.6297, 0.25, 0.2903], ["Si", "2e", 0.1305, 0.25, 0.7899]], "relaxed_in": "r²SCAN", "starting_structure": "a calculated one from the Alexandria database"}, "values": {"plasma_frequency_eV": 3.71, "rms_fermi_velocity_1e5_m_per_s": 5.06, "resistivity_times_mean_free_path_1e-16_ohm_m2": 18.6, "lowest_plasma_frequency_eV": 1.85, "highest_plasma_frequency_eV": 5.52, "resistivity_times_mean_free_path_along_best_axis_1e-16_ohm_m2": 8.3, "resistivity_times_mean_free_path_along_worst_axis_1e-16_ohm_m2": 71.4}, "ground_state": {"method": "r²SCAN", "program": "dft", "energy_above_hull_meV_per_atom": 7, "magnetic_order": "none"}, "notes_on_the_results": {"notes": ["The plasma frequency is 5.52 eV along b, 2.70 at 18° from a and 1.85 at 18° from the normal to the ab plane, with a root mean square of 3.71. On their own k-mesh, these sums have 0.46 states per eV and atom at the Fermi level.", "The resistivity times λ is 8.30 × 10⁻¹⁶ Ω m² along b, 37.6 at 17° from a and 71.4 at 17° from the normal to the ab plane, with a harmonic mean of 18.6."]}, "run_times": {"this_property": ["r²SCAN single point with band energies, 3 runs (8 atoms, 240 k-points): from 8 s (bands at 126 k-points) to 17 s (bands at 320 k-points) on 16 vCPUs (AMD EPYC), summing to 35 s.", "BoltzTraP2, band interpolation and Boltzmann transport, 2 runs (8 atoms, 5 bands): 3 s (326 irreducible k-points) and 4 s (126 irreducible k-points) on 4 vCPUs (AMD EPYC).", "Together these used 9.8 vCPU-minutes."]}}